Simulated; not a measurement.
{"property": "hyperfine couplings of a paramagnetic defect, as ESR and ENDOR would see them", "host": "β-Si₃N₄", "formula": "Si3N4", "defect": "C on a site of N next to a vacancy of N", "symbol": "C_N–v_N", "charge": -1, "spin_S": "1/2", "lies_on": "site 1 of N's 2 kinds (3 Si at a mean 1.73 Å in the crystal) and site 2 of N's 2 kinds (3 Si at a mean 1.74 Å in the crystal)", "method": "Every coupling is calculated by DFT, and not measured, in the plane-wave PAW program VASP 6.6.1 (a patched build), with the tensors as in Szász, Hornos, Marsman and Gali (Phys. Rev. B 88, 075202). Each is under its method's name: the screened hybrid HSE06; DD-PBE0, an unscreened hybrid with a share of 1/ε∞ = 0.248 of exact exchange (with ε∞ from r²SCAN in our DFT code); the meta-GGA r²SCAN; or the GGA PBEsol. With less exact exchange a trapped carrier tends to spread further. The cell has 168 sites, on r²SCAN's lattice from our DFT code, with the Γ point alone, a cutoff of 400 eV and the PAW files C, N and Si_GW. The starting structure and the spin came from an earlier search over sites, shapes and spins, in r²SCAN and HSE06 in our DFT code. HSE06 relaxed it at that spin, aiming at forces under 0.05 eV/Å. Each method was then made self-consistent at that one structure and spin, from HSE06's orbitals. The contact term includes VASP's perturbative term for the core's polarisation at C and N, which VASP finds with a GGA's potential in every method. It leaves out the frozen core's polarisation at Si. The calculation is scalar-relativistic, with no spin–orbit coupling, and so has no g shift and no orbital term. It has no vibrations either. Nuclear spins, moments and abundances are from EasySpin's table, after Stone (IAEA INDC(NDS)-0658 and 0650).", "lab_check": "For nuclei other than transition-metal guests' own, the method passed its check against 73 measured couplings of 45 centres: HSE06's median error in a coupling's size was 7%, with 65 within 30%. DD-PBE0's was 7%, r²SCAN's 10% and PBEsol's 19%. HSE06's median error in 16 measured quadrupole couplings' sizes was 8%, and 58 of 71 centres had the point group of their source's model. Signs weren't checked, and many of the measured values were read from abstracts or from others' tables. Another 8 measured centres have no finished calculation.", "known_error": "In tests in HSE06 on a few centres, the largest coupling of the atom with the most spin changed by up to 7% in a cell twice as large (5 centres, in SiC, AlN, Si₃N₄ and HfO₂), by up to 3% with a higher cutoff and finer grids (9 centres), and by under 1% when relaxed further (10). In the first two of those tests, weaker couplings changed by up to 11% and 6%. All of those were at the Γ point. For five more centres in smaller cells of InGaZnO₄, In₂O₃ and ZnO, three of them at a mean-value point, the higher cutoff and finer grids changed none by over 4%. In narrower gaps the spin reaches further, and the errors are larger: for Se⁺ in Si, in PBEsol, 512 sites on a mesh changed the nearest Si's coupling by about 20%, and a weaker one by over a factor of two. Each PAW file was tested on a few small radicals or free ions, against all-electron X2C in PySCF in the same functional, with the coupling's operator by our own code. Each isotope below has VASP's error in a for the worst test with s-like spin, and for the worst with pure p or d spin, whose a comes from polarisation alone, where there was such a test. Those errors are percentages of the all-electron HSE06 value, and a positive one lies on the side away from zero. With p or d spin, much of r²SCAN's and PBEsol's difference from HSE06 in a is this error in the core's treatment, so b and the atoms' spins compare the functionals more fairly. The field gradients weren't tested in that way. Quadrupole couplings of B, Zn, Ga, Ge and In may be somewhat off. Searching 61 defects again, with three times the random moves, found a lower state at 7 of their 183 stable charges (4%).", "definitions": "Couplings are for H = S·A·I, with the state's whole spin S, and include the sign of the isotope's magnetic moment. The isotropic part a is the contact term. The axial part b is half of the dipolar principal value of largest size, so an axial tensor has a + 2b along its axis and a − b across it. At g = 2, 28.0 MHz splits a line by 1 mT. Vzz is the electric field gradient's principal value of largest size, and η is |Vxx − Vyy|/|Vzz|. In the methods other than HSE06, b and Vzz are from the principal values whose axes lie nearest to HSE06's. An atom's spin is the net spin, in electrons, of all the space that is nearer to it than to any other atom, so a vacancy's is shared among its neighbours. The parts by angular momentum are those within its PAW sphere, which misses much of a diffuse orbital and can take in some of a neighbour's. Places are in Å from the defect's middle. They and the axes are in the Cartesian frame of the primitive cell below. A small v is a vacancy.", "structure_in_HSE06": {"in_words": "One C lies on a 3-fold site of N, with 3 Si at 1.78 Å. A 3-fold site of N is empty, 2.54 Å from the C.", "atoms_as_element_x_y_z_spin": ["C 0.66 -1.09 0.00 0.01", "Si -1.93 1.92 0.00 0.09", "Si -1.01 -0.48 0.00 0.13", "Si 0.98 1.76 0.00 0.43", "Si 1.51 -1.72 -1.44 0.00", "Si 1.51 -1.72 1.43 0.00"]}, "spin_on_all_atoms_by_element": {"HSE06": {"C": 0.01, "N": 0.29, "Si": 0.7}, "DD-PBE0": {"C": 0.01, "N": 0.29, "Si": 0.7}, "r²SCAN": {"C": 0.01, "N": 0.29, "Si": 0.7}, "PBEsol": {"C": 0.01, "N": 0.31, "Si": 0.69}}, "isotopes": {"¹³C": {"I": "1/2", "γ/2π_MHz/T": 10.708, "natural_abundance_percent": 1.07, "tests_on_radicals": {"with s-like spin": {"all_electron_a_in_HSE06_MHz": 288, "VASP's_error_percent": {"HSE06": 1, "r²SCAN": 9, "PBEsol": 5}}, "with pure p spin": {"all_electron_a_in_HSE06_MHz": 83.2, "VASP's_error_percent": {"HSE06": 5, "r²SCAN": 40, "PBEsol": 19}}, "VASP's_error_in_b_in_HSE06_percent": 3}}, "²⁹Si": {"I": "1/2", "γ/2π_MHz/T": -8.465, "natural_abundance_percent": 4.6832, "tests_on_radicals": {"with s-like spin": {"all_electron_a_in_HSE06_MHz": -416, "VASP's_error_percent": {"HSE06": 1, "r²SCAN": -5, "PBEsol": 2}}, "with pure p spin": {"all_electron_a_in_HSE06_MHz": -145, "VASP's_error_percent": {"HSE06": 3, "r²SCAN": -15, "PBEsol": 8}}, "VASP's_error_in_b_in_HSE06_percent": -1}}, "¹⁴N": {"I": "1", "γ/2π_MHz/T": 3.078, "Q_barn": 0.02044, "natural_abundance_percent": 99.632, "tests_on_radicals": {"with s-like spin": {"all_electron_a_in_HSE06_MHz": 127, "VASP's_error_percent": {"HSE06": 2, "r²SCAN": 13, "PBEsol": 5}}, "with pure p spin": {"all_electron_a_in_HSE06_MHz": 26.2, "VASP's_error_percent": {"HSE06": 6, "r²SCAN": 67, "PBEsol": 22}}, "VASP's_error_in_b_in_HSE06_percent": 3}}}, "about_the_shells": "No symmetry was imposed on the runs. The approximate point group has those of the crystal's operations that keep the nearby atoms within 0.07 Å (0.2 Å in a flexible network, if its bonds match), and the main spins and their couplings within 15%, in HSE06 or on a mesh if one was run. Spins and tensors are averaged over it, since the supercell and its k-point often have less symmetry than the defect. Where they split like nuclei by more than that, the group found is too low. A shell is the nuclei of one element that lie about as far from the defect's middle and whose principal values match within about 5% of the largest, by symmetry or by chance. Its values are their mean, and its place, neighbours and axis are those of one of them. Only the defect's own atoms, those with the most spin and the most strongly coupled are given, and none that lies nearly as close to the defect's image in the next cell. The values are for one frozen structure, whose spin can be gathered on fewer atoms than ESR finds. A real centre that hops or tunnels between like distortions shows their average, and one on another of the host's sites may differ.", "approximate_point_group": "Cs", "shells": [{"nucleus": "¹³C", "count": 1, "role": "the defect's own", "place_Å": "0.66 -1.09 0.00", "from_the_nearest_atom_with_the_most_spin_Å": 2.87, "neighbours": "3 Si at 1.78 Å", "spin_on_each_atom": {"HSE06": 0.007, "DD-PBE0": 0.007, "r²SCAN": 0.007, "PBEsol": 0.008}, "spin_in_its_sphere_in_HSE06": {"p": 0.002}, "isotropic_a_MHz": {"HSE06": -1.37, "DD-PBE0": -1.38, "r²SCAN": -0.99, "PBEsol": -1.67}, "core's_part_of_a_in_HSE06_MHz": -0.55, "axial_b_MHz": {"HSE06": 0.79, "DD-PBE0": 0.8, "r²SCAN": 0.9, "PBEsol": 0.73}, "principal_values_in_HSE06_MHz": [-2.59, -1.75, 0.21], "axis_of_b_in_HSE06": "0.20 0.98 0.00"}, {"nucleus": "²⁹Si", "count": 1, "role": "the one with the most spin in HSE06", "place_Å": "0.98 1.76 0.00", "neighbours": "3 N at 1.75 to 1.77 Å", "spin_on_each_atom": {"HSE06": 0.429, "DD-PBE0": 0.429, "r²SCAN": 0.431, "PBEsol": 0.388}, "spin_in_its_sphere_in_HSE06": {"s": 0.093, "p": 0.136, "d": 0.008}, "isotropic_a_MHz": {"HSE06": -865, "DD-PBE0": -866, "r²SCAN": -887, "PBEsol": -797}, "axial_b_MHz": {"HSE06": -47.1, "DD-PBE0": -47.3, "r²SCAN": -46.7, "PBEsol": -41.4}, "principal_values_in_HSE06_MHz": [-959, -819, -817], "axis_of_b_in_HSE06": "0.94 0.33 0.00"}, {"nucleus": "²⁹Si", "count": 1, "place_Å": "-1.01 -0.48 0.00", "from_the_nearest_atom_with_the_most_spin_Å": 3.0, "neighbours": "2 N at 1.77 Å and 1 C at 1.78 Å", "spin_on_each_atom": {"HSE06": 0.128, "DD-PBE0": 0.128, "r²SCAN": 0.128, "PBEsol": 0.124}, "spin_in_its_sphere_in_HSE06": {"s": 0.027, "p": 0.036, "d": 0.008}, "isotropic_a_MHz": {"HSE06": -255, "DD-PBE0": -256, "r²SCAN": -267, "PBEsol": -251}, "axial_b_MHz": {"HSE06": -13.8, "DD-PBE0": -13.9, "r²SCAN": -14.2, "PBEsol": -12.8}, "principal_values_in_HSE06_MHz": [-283, -242, -242], "axis_of_b_in_HSE06": "-0.35 0.94 0.00"}, {"nucleus": "¹⁴N", "count": 1, "place_Å": "0.83 3.52 0.00", "from_the_nearest_atom_with_the_most_spin_Å": 1.77, "neighbours": "3 Si at 1.72 to 1.77 Å", "spin_on_each_atom": {"HSE06": 0.081, "DD-PBE0": 0.081, "r²SCAN": 0.08, "PBEsol": 0.08}, "spin_in_its_sphere_in_HSE06": {"s": 0.011, "p": 0.048}, "isotropic_a_MHz": {"HSE06": 32.8, "DD-PBE0": 32.8, "r²SCAN": 34.6, "PBEsol": 30.6}, "core's_part_of_a_in_HSE06_MHz": -3.22, "axial_b_MHz": {"HSE06": 3.81, "DD-PBE0": 3.82, "r²SCAN": 3.87, "PBEsol": 3.62}, "principal_values_in_HSE06_MHz": [40.4, 29.2, 28.8], "axis_of_b_in_HSE06": "0.66 0.75 0.00", "quadrupole_coupling_eQVzz/h_MHz": {"HSE06": -2.28, "DD-PBE0": -2.28, "r²SCAN": -2.2, "PBEsol": -2.11}, "η_in_HSE06": 0.08}, {"nucleus": "¹⁴N", "count": 1, "place_Å": "-3.53 1.14 0.00", "from_the_nearest_atom_with_the_most_spin_Å": 4.55, "neighbours": "3 Si at 1.72 to 1.78 Å", "spin_on_each_atom": {"HSE06": 0.051, "DD-PBE0": 0.051, "r²SCAN": 0.054, "PBEsol": 0.053}, "spin_in_its_sphere_in_HSE06": {"s": 0.006, "p": 0.031}, "isotropic_a_MHz": {"HSE06": 17.9, "DD-PBE0": 17.9, "r²SCAN": 19.7, "PBEsol": 16.6}, "core's_part_of_a_in_HSE06_MHz": -2.17, "axial_b_MHz": {"HSE06": 2.52, "DD-PBE0": 2.52, "r²SCAN": 2.72, "PBEsol": 2.48}, "principal_values_in_HSE06_MHz": [22.9, 15.4, 15.3], "axis_of_b_in_HSE06": "0.94 -0.35 0.00", "quadrupole_coupling_eQVzz/h_MHz": {"HSE06": -2.31, "DD-PBE0": -2.31, "r²SCAN": -2.23, "PBEsol": -2.13}, "η_in_HSE06": 0.13}, {"nucleus": "¹⁴N", "count": 2, "place_Å": "1.85 1.39 1.48", "from_the_nearest_atom_with_the_most_spin_Å": 1.75, "neighbours": "3 Si at 1.72 to 1.75 Å", "spin_on_each_atom": {"HSE06": 0.037, "DD-PBE0": 0.037, "r²SCAN": 0.036, "PBEsol": 0.036}, "spin_in_its_sphere_in_HSE06": {"s": 0.004, "p": 0.021}, "isotropic_a_MHz": {"HSE06": 13.2, "DD-PBE0": 13.2, "r²SCAN": 14.4, "PBEsol": 12.2}, "core's_part_of_a_in_HSE06_MHz": -1.47, "axial_b_MHz": {"HSE06": 1.88, "DD-PBE0": 1.89, "r²SCAN": 1.87, "PBEsol": 1.75}, "principal_values_in_HSE06_MHz": [17.0, 11.4, 11.3], "axis_of_b_in_HSE06": "0.84 0.13 0.53", "quadrupole_coupling_eQVzz/h_MHz": {"HSE06": -2.44, "DD-PBE0": -2.44, "r²SCAN": -2.37, "PBEsol": -2.27}, "η_in_HSE06": 0.11}, {"nucleus": "¹⁴N", "count": 2, "place_Å": "-1.76 -1.08 1.48", "from_the_nearest_atom_with_the_most_spin_Å": 4.22, "neighbours": "3 Si at 1.72 to 1.77 Å", "spin_on_each_atom": {"HSE06": 0.025, "DD-PBE0": 0.025, "r²SCAN": 0.025, "PBEsol": 0.025}, "spin_in_its_sphere_in_HSE06": {"s": 0.003, "p": 0.014}, "isotropic_a_MHz": {"HSE06": 8.55, "DD-PBE0": 8.56, "r²SCAN": 9.52, "PBEsol": 7.74}, "core's_part_of_a_in_HSE06_MHz": -0.97, "axial_b_MHz": {"HSE06": 1.21, "DD-PBE0": 1.22, "r²SCAN": 1.23, "PBEsol": 1.15}, "principal_values_in_HSE06_MHz": [11.0, 7.36, 7.31], "axis_of_b_in_HSE06": "0.03 0.86 -0.51", "quadrupole_coupling_eQVzz/h_MHz": {"HSE06": -2.36, "DD-PBE0": -2.37, "r²SCAN": -2.3, "PBEsol": -2.18}, "η_in_HSE06": 0.17}, {"nucleus": "¹⁴N", "count": 2, "place_Å": "2.11 5.49 1.47", "from_the_nearest_atom_with_the_most_spin_Å": 4.16, "neighbours": "3 Si at 1.73 to 1.74 Å", "spin_on_each_atom": {"HSE06": 0.004, "DD-PBE0": 0.004, "r²SCAN": 0.004, "PBEsol": 0.005}, "spin_in_its_sphere_in_HSE06": {"s": 0.001, "p": 0.002}, "isotropic_a_MHz": {"HSE06": 2.19, "DD-PBE0": 2.19, "r²SCAN": 2.48, "PBEsol": 2.64}, "core's_part_of_a_in_HSE06_MHz": -0.1, "axial_b_MHz": {"HSE06": 0.2, "DD-PBE0": 0.2, "r²SCAN": 0.21, "PBEsol": 0.21}, "principal_values_in_HSE06_MHz": [2.59, 2.01, 1.98], "axis_of_b_in_HSE06": "0.41 0.77 0.49", "quadrupole_coupling_eQVzz/h_MHz": {"HSE06": -2.35, "DD-PBE0": -2.36, "r²SCAN": -2.29, "PBEsol": -2.19}, "η_in_HSE06": 0.15}], "agreement_between_methods": {"about": "Each is against HSE06. The overlap is 1 − Σ|s − s′|/Σ(|s| + |s′|) over all atoms, and is 1 where their spins are the same. The counts and the mean are over the shells above that have a principal value of 5 MHz or more in HSE06, and the mean is of the changes' sizes, in the principal value whose axis lies nearest to that of HSE06's largest. DD-PBE0 has nearly HSE06's share of exact exchange in this host, so their agreement is little test.", "DD-PBE0": {"overlap_of_the_atoms'_spins": 1.0, "shells_with_the_same_sign_of_a": "6 of 6", "same_strongest_shell": true, "mean_change_in_the_largest_principal_value_percent": 0}, "r²SCAN": {"overlap_of_the_atoms'_spins": 0.99, "shells_with_the_same_sign_of_a": "6 of 6", "same_strongest_shell": true, "mean_change_in_the_largest_principal_value_percent": 6}, "PBEsol": {"overlap_of_the_atoms'_spins": 0.95, "shells_with_the_same_sign_of_a": "6 of 6", "same_strongest_shell": true, "mean_change_in_the_largest_principal_value_percent": 6}}, "host_crystal": {"space_group": "P6_3/m", "primitive_cell_Å": ["0.0000 0.0000 -2.9061", "3.8027 -6.5865 0.0000", "-7.6055 0.0000 0.0000"], "supercell_matrix": [[0, 2, 1], [0, 1, -1], [-4, -1, 0]], "nearest_image_Å": 13.2}, "run_times": ["a rough start in PBEsol or PBEsol+U, an HSE06 relaxation, and the couplings in HSE06 and then in the three other methods, in VASP (167 atoms): 1,545 s on 16 vCPUs (Intel Xeon)."]}